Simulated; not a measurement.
{"formula": "ScZr2Al", "space_group": "Cmcm", "property": "optical response and colour of a metal", "method": {"name": "r²SCAN", "program": "dft", "known_error": "In our tests on 21 metals, its reflectance near 633 nm missed the measured one by 4 percentage points in the median, but by 19 to 28 in copper, TiN and AuAl₂, and in an earlier test by 38 in VN."}, "notes": ["The spectrum is that of independent particles, without local fields or spin–orbit coupling. The free electrons' damping isn't calculated, but taken as 0.1 eV. The transitions between bands are smeared by 0.1 eV, and their lifetimes, which would smooth peaks and dips, are left out.", "A reflectance is a flat surface's at normal incidence, and the colour is that of its mirror reflection in daylight. They and ε are means over polarisations. The film is free-standing and has that mean ε, and the sunlight is AM1.5G. The sphere is far smaller than the wavelength, and a value for a range is a mean over photon energy.", "The lowest plasmon is taken as the first energy at which ε₁ rises through zero with an ε₂ under 2, or under 5 if that zero is sharp. The strongest peak of energy loss can lie far higher. Over 8 eV ε₁ often grazes zero, so the plasmon can be many eV wide, and another zero could have counted. Its energy hasn't been tested against measurement."], "caution": "The crystal's structure or ground state is in some doubt; see the notes after the results.", "structure": {"cell": {"a": 6.217, "b": 10.737, "c": 5.065}, "sites": [["Sc", "4c", 0, 0.1694, 0.25], ["Zr", "8g", 0.2395, 0.4129, 0.25], ["Al", "4c", 0, 0.6671, 0.25]], "relaxed_in": "r²SCAN", "starting_structure": "a calculated one from the Open Quantum Materials Database"}, "values": {"unscreened_plasma_energy_of_free_electrons_eV": 2.69, "least_unscreened_plasma_energy_over_polarisations_eV": 2.33, "polarisation_of_plasmon_and_onset": "along c", "lowest_plasmon_eV": 15.06, "interband_onset_eV": null, "reflectance_percent": {"450 nm": 53, "550 nm": 55, "633 nm": 55, "650 nm": 55}, "permittivity_at_633_nm": {"ε1": 0.32, "ε2": 22}, "interband_ε2": {"0.5 eV": 66, "0.75 eV": 40, "1 eV": 35, "1.25 eV": 37, "1.5 eV": 28, "2 eV": 21, "3 eV": 16, "5 eV": 6.4}, "colour_CIELAB": {"L*": 79, "a*": -1, "b*": 1, "C*": 2}, "sunlight_absorbed_by_an_opaque_piece_percent": 41, "daylight_through_a_10_nm_film_percent": 21, "width_of_hyperbolic_range_eV": 0.0, "absorption_of_a_small_sphere_in_water_um2_per_um3": {"400 to 700 nm": 14, "700 to 1350 nm": 4.9}, "mean_interband_ε2_from_800_to_2500_nm": 39}, "ground_state": {"method": "r²SCAN", "program": "dft", "energy_above_hull_meV_per_atom": 40, "magnetic_order": "none"}, "notes_on_the_results": {"notes": ["The free electrons' plasma energy is 2.69 eV (2.8 along a, 2.3 along b and 2.9 along c). The plasmon is given for light polarised along c, where the crystal conducts best. That polarisation's ε₁ first rises through zero at 0.79 eV, but with an ε₂ of 37 that is too damped to count as a plasmon. The lowest zero that is sharp, or has little loss, is the plasmon at 15.06 eV.", "Up to 8 eV, the mean ε₂ of the transitions between bands has a local peak of 7.8 at 6.5 eV. For light polarised along c, the ε₂ of the transitions between bands is already over 1 at 0.3 eV, the lowest energy that is looked at, so no onset is given. A clear window, in which it stays under 1 just above the plasmon, is looked for only where the plasmon lies under 5 eV.", "At 633 nm, by axis, ε is −1.0 + 23i along a, 0.62 + 21i along b and 1.4 + 20i along c. Depending on the polarisation, it reflects 57% along a, 54% along b and 53% along c, a contrast of 4 points.", "The absorption of a small sphere of it in water has no strong, clear peak between 0.5 and 5 eV, but rises to 78 μm² per μm³ by 5 eV. The sphere's plasmon needs ε₁ near −3.5 and a small ε₂.", "From 1.65 eV to 2.31 eV, ε₁ is negative for one polarisation and positive for another, and that is the widest of several such stretches. But to count as hyperbolic it has to be larger in size than ε₂ in both, and no such range is 0.05 eV wide. Within that stretch it comes nearest at 2.16 eV, where ε is −2.9 + 23i along a, 0.19 + 19i along b and 2.8 + 21i along c.", "The remaining notes are on the crystal's structure and ground state.", "Another structure of this formula, one from Alexandria in space group P4/mmm, lies 9 meV per atom below the crystal."]}, "run_times": {"this_property": ["r²SCAN single point with independent-particle optics (8 atoms, 360 k-points, 180-point k-mesh for the optics, 119 bands, k·p interpolation between the k-points): 97 s on 4 vCPUs (Intel Xeon)."]}}